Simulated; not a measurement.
{"material": "amorphous SiO₂/largely crystalline HfO₂ with an oxide layer of 75% Ba and 25% W", "family": "dipole layers between amorphous silica and largely crystalline hafnia", "design": {"dopant": "W", "codopant": "Ba", "share": 75}, "added_cations_1e14_per_cm2": {"Ba": 5.44, "W": 1.81}, "method": "Learned potentials made this structure. NEP89 quenched the two films, and PET-MAD relaxed them, and then, with every mass set to 25 u, melted the middle of the stack at 5000 K, held it at 3200 K for 4.5 ps, cooled it to 1400 K in 9 ps and then to 100 K, and relaxed it. r²SCAN at 500 eV (PAW, Γ point, dipole correction) then relaxed it for up to 12 steps, towards 0.12 eV/Å. Atoms tagged 0 stayed where the potentials put them, and those tagged 2 moved as one body. The undoped stacks' and crystalline oxides' values were calculated beforehand in the DFT code, with the same PAW files. A threshold shift is the vacuum step of a blank, which is the same stack with a layer of HfO₂, less this stack's.", "check_against_measurements": "This method missed its check: for six elements, differences between mean shifts were 0.32 V off, where 0.25 was allowed and predicting no change gives 0.44. That supports a large change's direction, and not its size. The other quantities are unchecked. No measured shift was compared for Ba. No measured shift was compared for W.", "limits": "There is no silicon channel, gate metal or fixed charge, and the layer was put at the interface by hand. The potentials have no explicit long-range electrostatics. PET-MAD's energies favour large dipoles more than r²SCAN's do, so it probably exaggerates differences between layers. The slab's free faces can set its gap. The melt's height is fixed by an assumed volume for each oxide, which the added thickness mostly repeats.", "note": "This is one small glass. Its step scatters from glass to glass by 0.6 to 1.2 V, depending on the layer, so only the mean of many is a prediction. A state's shares are as the DFT code divides it among the atoms, and another division would give other shares.", "zero_of_the_shifts": "The blank only adds HfO₂ to HfO₂, which should shift nothing, yet its vacuum step lies 0.26 ± 0.05 V from that of the stack with no layer, for an unknown cause. So the zero of these shifts is unsure by about that much, and those from the blank were mostly more negative than the measured ones.", "threshold_shift_of_all_cells_V": {"mean": -1.109, "standard_error": 0.077, "cells": 126, "mean_from_the_stack_with_no_layer": -0.844}, "r2SCAN": {"vacuum_step_hafnia_less_silica_eV": -1.806, "slab_gap_eV": 2.861, "highest_filled_state_shares": {"O": 0.94, "Si": 0.04, "Hf": 0.0, "W": 0.0, "Ba": 0.02}, "lowest_empty_state_shares": {"O": 0.39, "Si": 0.01, "Hf": 0.07, "W": 0.53, "Ba": 0.01}, "threshold_shift_V": 0.188, "largest_force_left_eV_per_angstrom": 0.056, "dopants": {"Ba": {"effective_coordination_number": 5.61, "oxygen_bond_angstrom": 2.665, "share_of_its_oxygens_on_Si": 0.6, "share_of_its_oxygens_on_Hf": 0.37}, "W": {"effective_coordination_number": 4.44, "oxygen_bond_angstrom": 1.845, "share_of_its_oxygens_on_Si": 0.3, "share_of_its_oxygens_on_Hf": 0.4}}, "Si_O_Si_bridges": 42, "oxygens_on_one_Si": 12, "O_O_bonds": 0}, "structure_from_the_learned_potentials": {"cell_angstrom": [10.5, 10.5, 30.0], "elements": "O O O O O O Si Si O Si Si O Si Si O O O Si O O O O O Si O Si O O O O O O Si O O Si Si Si O Si O O O O Si O O O Si O O Si Si Si O Si O O O Si O Si O O O Si O O O Si O O O Hf O Hf O O Hf O O O O O Hf Hf O O O O O O Hf O Hf O O O O Hf O O O O O O Hf Hf Hf Hf O O Hf O O O Hf Hf O O O Hf O O O Hf Hf Hf O Hf O O O Hf Hf O O Hf O O O O O Hf O W Ba Ba W O O Ba O O O Ba Ba O O Ba O O O O", "tags": "01001011010111000000111110000110010111011001010100001110001000111111111121122112221212221211211211112221111212112222212221212222212112111211211111111111111111111111", "positions_angstrom": [[6.141, 8.973, 7.382], [10.127, 4.462, 11.693], [9.391, 1.949, 9.142], [10.166, 5.298, 6.336], [0.642, 7.723, 9.999], [6.963, 2.756, 8.495], [8.339, 3.191, 9.21], [0.844, 10.274, 13.447], [1.742, 6.793, 5.564], [4.088, 8.576, 10.491], [8.683, 5.002, 6.942], [8.99, 0.49, 11.251], [8.662, 3.896, 12.049], [0.211, 6.162, 17.879], [5.403, 3.307, 6.537], [3.148, 7.397, 7.741], [1.824, 9.548, 8.065], [3.17, 6.574, 6.336], [3.683, 3.306, 8.515], [4.172, 9.455, 9.131], [2.603, 8.763, 11.03], [8.857, 2.563, 12.979], [5.877, 7.148, 13.26], [3.379, 3.426, 10.118], [4.336, 7.022, 10.187], [0.199, 6.823, 6.086], [8.494, 9.266, 6.658], [4.538, 7.1, 5.608], [6.724, 8.22, 5.087], [1.911, 3.892, 12.927], [0.779, 2.788, 14.964], [7.877, 6.436, 6.721], [0.592, 8.653, 8.652], [1.968, 4.299, 10.331], [10.077, 9.801, 9.135], [9.05, 0.414, 9.633], [1.33, 7.889, 11.47], [4.681, 8.328, 13.228], [7.638, 0.006, 8.896], [7.171, 6.529, 12.359], [4.574, 4.432, 10.732], [3.407, 5.007, 6.588], [8.854, 4.558, 8.516], [1.379, 6.34, 12.038], [5.357, 8.448, 6.025], [6.632, 6.13, 10.839], [4.016, 9.436, 6.367], [4.769, 9.541, 14.331], [8.147, 7.855, 5.876], [7.968, 3.675, 6.257], [6.979, 1.038, 6.549], [7.304, 10.127, 7.37], [1.767, 2.436, 13.748], [5.273, 5.72, 10.034], [7.287, 0.442, 13.283], [4.506, 4.257, 7.503], [0.11, 7.644, 7.488], [5.345, 5.358, 8.417], [5.006, 9.09, 11.739], [3.329, 9.028, 7.816], [9.567, 7.525, 5.108], [6.842, 2.643, 6.885], [7.879, 3.434, 10.733], [9.77, 0.123, 13.854], [3.292, 7.616, 13.341], [8.706, 0.908, 12.809], [3.405, 2.056, 10.855], [0.828, 6.866, 16.62], [8.337, 7.532, 12.636], [1.228, 4.742, 11.683], [0.703, 8.892, 12.608], [1.269, 1.192, 12.754], [10.378, 3.533, 24.911], [3.325, 9.492, 19.194], [1.95, 8.061, 19.702], [10.376, 10.223, 23.386], [5.126, 9.105, 23.099], [6.856, 5.22, 21.309], [5.269, 6.511, 20.772], [5.126, 6.383, 22.9], [5.127, 3.853, 23.09], [6.874, 3.534, 24.909], [1.433, 10.486, 19.128], [8.626, 9.108, 23.093], [5.117, 1.385, 20.715], [6.876, 4.972, 23.38], [10.378, 6.339, 24.851], [10.374, 1.09, 24.863], [5.421, 5.313, 19.175], [1.625, 9.103, 23.094], [10.457, 5.144, 21.228], [3.395, 5.66, 21.159], [1.625, 7.631, 24.483], [3.316, 10.427, 21.099], [6.602, 1.428, 17.221], [8.627, 3.858, 23.097], [10.066, 4.69, 17.533], [10.357, 7.745, 21.262], [7.128, 10.091, 17.473], [6.682, 9.225, 19.272], [5.134, 1.132, 22.902], [8.626, 6.385, 22.897], [3.373, 8.779, 24.913], [6.797, 10.433, 21.126], [5.115, 1.104, 15.939], [4.717, 8.16, 19.803], [6.93, 3.893, 19.601], [1.626, 2.384, 24.488], [8.718, 6.541, 20.817], [5.125, 7.632, 24.486], [7.131, 7.695, 20.612], [6.868, 2.475, 21.076], [10.378, 4.97, 23.38], [3.377, 6.336, 24.855], [1.63, 6.38, 22.897], [10.374, 8.78, 24.91], [3.376, 10.217, 23.385], [0.032, 9.074, 19.773], [6.875, 6.34, 24.854], [6.876, 8.781, 24.912], [8.627, 1.138, 22.902], [1.604, 1.436, 20.686], [1.628, 3.851, 23.093], [1.279, 5.476, 19.044], [3.377, 3.53, 24.91], [3.377, 4.969, 23.38], [8.625, 7.635, 24.482], [5.128, 2.386, 24.484], [3.379, 1.088, 24.854], [8.596, 1.183, 20.779], [1.622, 1.131, 22.905], [4.486, 5.773, 16.58], [8.735, 9.993, 19.465], [6.876, 10.223, 23.387], [10.222, 3.818, 19.542], [10.446, 10.463, 21.279], [8.099, 1.981, 16.196], [8.626, 2.385, 24.488], [5.088, 0.074, 19.111], [10.288, 2.437, 21.074], [6.88, 1.091, 24.862], [3.398, 2.444, 20.622], [8.584, 2.467, 19.117], [1.564, 6.46, 20.823], [7.727, 4.966, 12.861], [3.451, 0.316, 15.712], [3.347, 3.769, 18.265], [5.061, 1.303, 12.429], [6.175, 5.976, 17.115], [8.552, 5.067, 19.515], [6.56, 7.518, 17.979], [7.627, 8.87, 14.742], [9.822, 7.253, 18.814], [2.656, 1.45, 16.784], [6.943, 4.332, 17.412], [2.387, 6.058, 14.843], [8.82, 4.217, 15.348], [5.656, 2.466, 18.81], [1.784, 10.136, 14.805], [0.004, 1.243, 16.843], [7.105, 6.304, 15.649], [3.469, 9.534, 17.035], [3.222, 1.846, 14.253], [1.203, 2.605, 18.987]]}, "structure_after_r2SCAN": {"cell_angstrom": [10.5, 10.5, 30.0], "elements": "O O O O O O Si Si O Si Si O Si Si O O O Si O O O O O Si O Si O O O O O O Si O O Si Si Si O Si O O O O Si O O O Si O O Si Si Si O Si O O O Si O Si O O O Si O O O Si O O O Hf O Hf O O Hf O O O O O Hf Hf O O O O O O Hf O Hf O O O O Hf O O O O O O Hf Hf Hf Hf O O Hf O O O Hf Hf O O O Hf O O O Hf Hf Hf O Hf O O O Hf Hf O O Hf O O O O O Hf O W Ba Ba W O O Ba O O O Ba Ba O O Ba O O O O", "tags": "01001011010111000000111110000110010111011001010100001110001000111111111121122112221212221211211211112221111212112222212221212222212112111211211111111111111111111111", "positions_angstrom": [[6.141, 8.973, 7.382], [10.14, 4.346, 11.714], [9.391, 1.949, 9.142], [10.166, 5.298, 6.336], [0.638, 7.69, 9.976], [6.963, 2.756, 8.495], [8.343, 3.186, 9.199], [0.913, 10.176, 13.392], [1.742, 6.793, 5.564], [4.097, 8.547, 10.47], [8.683, 5.002, 6.942], [8.996, 0.449, 11.243], [8.661, 3.803, 12.043], [0.404, 5.829, 17.742], [5.403, 3.307, 6.537], [3.148, 7.397, 7.741], [1.824, 9.548, 8.065], [3.17, 6.574, 6.336], [3.683, 3.306, 8.515], [4.172, 9.455, 9.131], [2.609, 8.692, 11.01], [8.823, 2.457, 12.962], [5.992, 7.132, 13.222], [3.384, 3.399, 10.112], [4.37, 7.005, 10.168], [0.199, 6.823, 6.086], [8.494, 9.266, 6.658], [4.538, 7.1, 5.608], [6.724, 8.22, 5.087], [1.964, 3.779, 12.857], [0.908, 2.608, 14.878], [7.877, 6.436, 6.721], [0.592, 8.653, 8.652], [1.945, 4.225, 10.28], [10.077, 9.801, 9.135], [9.054, 0.41, 9.628], [1.34, 7.799, 11.439], [4.756, 8.254, 13.159], [7.638, 0.006, 8.896], [7.251, 6.446, 12.318], [4.554, 4.43, 10.734], [3.407, 5.007, 6.588], [8.854, 4.558, 8.516], [1.396, 6.242, 11.991], [5.357, 8.448, 6.025], [6.664, 6.075, 10.815], [4.016, 9.436, 6.367], [4.786, 9.462, 14.269], [8.147, 7.855, 5.876], [7.968, 3.675, 6.257], [6.979, 1.038, 6.549], [7.304, 10.127, 7.37], [1.885, 2.292, 13.646], [5.287, 5.694, 10.031], [7.339, 0.262, 13.298], [4.506, 4.257, 7.503], [0.11, 7.644, 7.488], [5.345, 5.358, 8.417], [5.038, 9.059, 11.699], [3.329, 9.028, 7.816], [9.567, 7.525, 5.108], [6.842, 2.643, 6.885], [7.871, 3.393, 10.721], [9.85, 0.048, 13.822], [3.399, 7.481, 13.25], [8.732, 0.794, 12.817], [3.442, 2.03, 10.848], [0.988, 6.53, 16.463], [8.463, 7.398, 12.575], [1.236, 4.645, 11.648], [0.725, 8.781, 12.595], [1.349, 1.065, 12.657], [10.566, 3.184, 24.764], [3.508, 9.175, 19.027], [2.147, 7.737, 19.563], [10.564, 9.874, 23.238], [5.315, 8.756, 22.951], [7.029, 4.884, 21.17], [5.456, 6.198, 20.623], [5.314, 6.034, 22.752], [5.315, 3.505, 22.942], [7.063, 3.185, 24.761], [1.62, 10.166, 18.986], [8.814, 8.76, 22.945], [5.298, 1.051, 20.578], [7.064, 4.623, 23.232], [10.567, 5.99, 24.703], [10.562, 0.741, 24.715], [5.632, 5.02, 19.023], [1.814, 8.755, 22.946], [10.654, 4.806, 21.083], [3.587, 5.336, 21.01], [1.814, 7.282, 24.335], [3.497, 10.094, 20.953], [6.812, 1.208, 17.084], [8.816, 3.51, 22.949], [10.257, 4.354, 17.426], [10.548, 7.409, 21.118], [7.293, 9.848, 17.333], [6.86, 8.906, 19.105], [5.322, 0.784, 22.754], [8.815, 6.037, 22.749], [3.562, 8.43, 24.766], [6.985, 10.089, 20.982], [5.266, 0.976, 15.852], [4.897, 7.829, 19.634], [7.11, 3.569, 19.481], [1.815, 2.035, 24.34], [8.904, 6.219, 20.672], [5.314, 7.284, 24.338], [7.315, 7.36, 20.451], [7.062, 2.139, 20.951], [10.567, 4.621, 23.232], [3.565, 5.988, 24.707], [1.819, 6.032, 22.749], [10.563, 8.432, 24.762], [3.564, 9.869, 23.237], [0.232, 8.743, 19.63], [7.064, 5.991, 24.706], [7.065, 8.433, 24.764], [8.816, 0.789, 22.754], [1.792, 1.101, 20.551], [1.816, 3.502, 22.945], [1.476, 5.166, 18.896], [3.566, 3.182, 24.762], [3.566, 4.62, 23.232], [8.814, 7.287, 24.334], [5.316, 2.037, 24.336], [3.567, 0.74, 24.707], [8.778, 0.841, 20.628], [1.811, 0.782, 22.757], [4.656, 5.476, 16.447], [8.926, 9.65, 19.318], [7.065, 9.875, 23.239], [10.399, 3.483, 19.415], [10.639, 10.115, 21.136], [8.297, 1.719, 16.034], [8.815, 2.037, 24.341], [5.267, -0.253, 18.984], [10.449, 2.092, 20.944], [7.069, 0.742, 24.714], [3.584, 2.111, 20.505], [8.751, 2.13, 18.971], [1.757, 6.132, 20.672], [7.735, 4.878, 12.845], [3.618, 0.16, 15.585], [3.533, 3.455, 18.122], [5.204, 1.256, 12.296], [6.345, 5.663, 16.98], [8.734, 4.738, 19.382], [6.754, 7.222, 17.817], [7.774, 8.682, 14.724], [10.013, 6.921, 18.67], [2.805, 1.278, 16.674], [7.102, 4.005, 17.267], [2.616, 5.809, 14.709], [9.033, 4.002, 15.253], [5.823, 2.155, 18.71], [1.869, 10.029, 14.731], [0.186, 0.953, 16.701], [7.258, 6.013, 15.512], [3.629, 9.348, 16.888], [3.354, 1.72, 14.127], [1.397, 2.292, 18.891]]}, "run_times": ["melt and quench of 2 cells with the learned potential PET-MAD, 64 runs (164 atoms): 1,806 to 5,911 s each on 4 vCPUs (AMD EPYC, Intel Xeon).", "r²SCAN relaxation, 127 runs (164 atoms): 127 to 850 s each on 16 vCPUs (AMD EPYC, Intel Xeon).", "HSE06 single point, 4 runs (164 atoms): 457 to 719 s each on 16 vCPUs (AMD EPYC)."]}